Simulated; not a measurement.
{"formula": "CrFeIr2", "space_group": "P4/mmm", "property": "orbital make-up of the electronic states", "method": {"name": "r²SCAN, with Löwdin's projections of the states", "program": "our DFT code", "known_error": "In our tests on 61 crystals, our DFT code and VASP agreed within 0.05 eV on a centre and 1 point on a share nine times in ten, but another choice of orbitals often changes a share by 10 to 60% of itself, and typically moves a centre by 0.1 eV, or by 0.3 for an early metal's d and 0.7 for a metal's p."}, "notes": ["Our DFT code projects the states on free atoms' orbitals, made orthogonal by Löwdin's method, and our own script averages over energy, so counts and shares are approximate.", "A shell's centre is the mean energy of the middle 80% of its filled states, over all its element's atoms, and its marks are the means around their 10% and 90% points. Its count includes its share of the bonds, so a formally empty shell has one too.", "Energies are from the Fermi level, and states are counted down to −12 eV, or −17 for Cr 3d. A shell may have gaps between its marks, so its centre is a mean and needn't be a level. Weight in a distant band can pull a mark far out, and the centre too.", "Densities of states are of both spins, and are converged to about 5%, except beside narrow peaks and in dips. Those at the Fermi level are averaged over about 0.1 eV, so beside a steep edge they take in its tail.", "The rest of the states lies in shells that aren't named, such as most elements' outer s, or in no orbital, as between the atoms. Most metals' empty p shells aren't projected on, so their neighbours' counts and shares take in part of that weight.", "These states are calculated without spin–orbit coupling, which would split Ir 5d.", "The remaining notes are on the crystal's structure and ground state.", "r²SCAN can give a metal moments that are too large, or that the real one lacks, and can choose the wrong order."], "values": {"filled_shells": {"Cr 3d": {"electrons_per_atom": 4.9, "centre_eV": -2.19, "lower_mark_eV": -4.9, "upper_mark_eV": -0.6}, "Fe 3d": {"electrons_per_atom": 6.5, "centre_eV": -3.76, "lower_mark_eV": -5.8, "upper_mark_eV": -1.2}, "Ir 5d": {"electrons_per_atom": 8.0, "centre_eV": -3.41, "lower_mark_eV": -5.8, "upper_mark_eV": -1.0}}, "states_at_the_fermi_level_per_eV_per_atom": 0.49, "mean_states_per_eV_per_atom_in_ranges_from_the_fermi_level": {"−1.5 to 0 eV": 1.08, "−0.3 to 0 eV": 0.61, "0 to 0.3 eV": 0.43, "0 to 1.5 eV": 0.98}, "shares_at_the_fermi_level_percent": {"Ir 5d": 55, "Fe 3d": 17, "Cr 3d": 17, "the rest": 11}, "states_at_the_fermi_level_per_eV_per_atom_of_its_element": {"Cr 3d": 0.33, "Fe 3d": 0.33, "Ir 5d": 0.54}}, "structure": {"cell": {"a": 2.73, "c": 7.193}, "sites": [["Cr", "1a", 0, 0, 0], ["Fe", "1b", 0, 0, 0.5], ["Ir", "2h", 0.5, 0.5, 0.2575]], "relaxed_in": "r²SCAN", "starting_structure": "a calculated one from the Alexandria database"}, "ground_state": {"method": "r²SCAN", "program": "our DFT code", "energy_above_hull_meV_per_atom": 0, "magnetic_order": "antiferromagnetic"}, "notes_on_the_results": {"notes": ["Within 1.5 eV of the Fermi level the density of states, per eV and atom and averaged over about 0.1 eV, is highest (1.62) at +1.05 eV. Within 1.5 eV of the Fermi level it is lowest (0.43) at +0.15 eV."]}, "run_times": {"this_property": ["Our DFT code, r²SCAN single point with density of states (8 atoms, 405 k-points, 2,601-point k-mesh for the density of states, spin-polarised): 21 s on 16 vCPUs (Intel Xeon)."]}}